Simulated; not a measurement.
{"formula": "VCr2Mn", "space_group": "I4/mmm", "property": "magnetic ground state among collinear orders", "method": {"name": "r²SCAN", "program": "dft", "known_error": "On metals of V to Ni other than oxides and halides in our tests, it told rightly whether a magnet has a net moment or is an antiferromagnet in 82 of 96, made strong magnets' net moments 14% too large on average, and gave moments to 13 of 22 that have no magnetic order. Its competing phases and elements may have used any of our builds. Put on one zero, their energies agreed within 0.13 meV per atom in nine of ten, but about one magnetic run in fifty ended in another state."}, "notes": ["The moments are spins alone, and a site's is that within a sphere whose radius is about 0.4 of its atom's shortest bond.", "A label such as Cr1 counts that element's sites, in the structure's order.", "The polarisation is averaged over about 0.1 eV.", "Moments that are too large can reverse the polarisation's sign, as they do in iron.", "r²SCAN puts the magnetic metals Cr, Fe and Co too low in energy beside many of their compounds, so one that has been made can seem unstable, most of all where that element is among its competing phases.", "In our tests r²SCAN made most magnetic metals' net moments too large, a few by over half. A weak moment can be several times too large, and even a large one may not be real.", "r²SCAN's large moments on Cr made several metals' volumes over 5% too large in our tests."], "caution": "Some of these results are doubtful; see the notes after them.", "structure": {"cell": {"a": 4.224, "c": 11.844}, "sites": [["V", "4e", 0, 0, 0.1259], ["Cr", "4c", 0, 0.5, 0], ["Cr", "4e", 0, 0, 0.378], ["Mn", "4d", 0, 0.5, 0.25]], "relaxed_in": "r²SCAN", "starting_structure": "a calculated one from the Alexandria database"}, "values": {"magnetic_order": "ferrimagnetic", "kind_of_order_is_decided_in_this_method": true, "net_moment_μB_per_formula_unit": 0.13, "magnetisation_T": 0.029, "site_moments_μB": {"V": -1.89, "Cr1": 2.27, "Cr2": -2.72, "Mn": 2.96}, "spin_polarisation_at_fermi_level_percent": 10, "list_of_orders": [{"order": "the ground state's order (spins opposed in all of the Cr1–Cr2 pairs at 2.56 Å, all of the Mn–V pairs at 2.57 Å, all of the Cr1–V pairs at 2.59 Å and all of the Cr2–Mn pairs at 2.60 Å)", "energy_meV_per_magnetic_atom": 0}, {"order": "spins opposed in half of the Cr1–Cr2 pairs at 2.56 Å, all of the Mn–V pairs at 2.57 Å, all of the Cr1–V pairs at 2.59 Å and half of the Cr2–Mn pairs at 2.60 Å", "energy_meV_per_magnetic_atom": 255}, {"order": "spins opposed in all of the Cr1–Cr2 pairs at 2.56 Å, half of the Mn–V pairs at 2.57 Å, all of the Cr1–V pairs at 2.59 Å and half of the Cr2–Mn pairs at 2.60 Å (1.4 μB on V)", "energy_meV_per_magnetic_atom": 260}]}, "ground_state": {"method": "r²SCAN", "program": "dft", "energy_above_hull_meV_per_atom": 23}, "notes_on_the_results": {"notes": ["By their coarse meshes of k-points, the list's energies can be several meV off.", "Spins are opposed in all of the Cr1–Cr2 pairs at 2.56 Å and in all of the Mn–V pairs at 2.57 Å.", "This is the lowest state found from 59 collinear starts. The list's distances and energies, per V or Cr or Mn atom, are from rougher runs with fewer k-points, on the structure relaxed from parallel spins. Some spins of a parallel start turned over by themselves, so there is no relaxed parallel state to compare with. The list leaves out further states, from +357 up."]}}